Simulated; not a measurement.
{"formula": "Mn2Co21B6", "space_group": "Fm-3m", "property": "magnetic ground state among collinear orders", "method": {"name": "r²SCAN", "program": "dft", "known_error": "On metals of V to Ni other than oxides and halides in our tests, it told rightly whether a magnet has a net moment or is an antiferromagnet in 82 of 96, made strong magnets' net moments 14% too large on average, and gave moments to 13 of 22 that have no magnetic order."}, "notes": ["The moments are spins alone, and a site's is that within a sphere whose radius is about 0.4 of its atom's shortest bond.", "A label such as Co1 counts that element's sites, in the structure's order.", "Moments that are too large can reverse the polarisation's sign, as they do in iron.", "r²SCAN puts the magnetic metals Cr, Fe and Co too low in energy beside many of their compounds, so one that has been made can seem unstable, most of all where that element is among its competing phases.", "In our tests r²SCAN made most magnetic metals' net moments too large, a few by over half. A weak moment can be several times too large, and even a large one may not be real."], "caution": "Some of these results are doubtful; see the notes after them.", "structure": {"cell": {"a": 10.414}, "sites": [["Mn", "8c", 0.25, 0.25, 0.25], ["Co", "4a", 0, 0, 0], ["Co", "32f", 0.3832, 0.3832, 0.3832], ["Co", "48h", 0, 0.1716, 0.1716], ["B", "24e", 0.2727, 0, 0]], "relaxed_in": "r²SCAN", "starting_structure": "a calculated one from the Materials Project"}, "values": {"magnetic_order": "ferromagnetic", "kind_of_order_is_decided_in_this_method": true, "net_moment_μB_per_formula_unit": 36.25, "magnetisation_T": 1.5, "site_moments_μB": {"Mn": 3.46, "Co1": 2.13, "Co2": 1.25, "Co3": 1.64, "B": -0.13}, "spin_polarisation_at_fermi_level_percent": -49, "list_of_orders": [{"order": "parallel spins", "energy_meV_per_magnetic_atom": 0}, {"order": "spins opposed in none of the Co2–Mn pairs at 2.40 Å, all of the Co1–Co3 pairs at 2.53 Å and none of the Co2–Co3 pairs at 2.58 Å", "energy_meV_per_magnetic_atom": 28}, {"order": "spins opposed in half of the Co2–Mn pairs at 2.40 Å, none of the Co1–Co3 pairs at 2.53 Å and none of the Co2–Co3 pairs at 2.58 Å", "energy_meV_per_magnetic_atom": 29}]}, "ground_state": {"method": "r²SCAN", "program": "dft", "energy_above_hull_meV_per_atom": 44}, "notes_on_the_results": {"notes": ["By their coarse meshes of k-points, the list's energies can be several meV off.", "The polarisation is averaged over about 0.1 eV, and is negative since it favours the minority spin.", "This is the lowest state found from 11 collinear starts. The list's distances and energies, per Mn or Co atom, are from rougher runs with fewer k-points, on the structure relaxed from parallel spins. With the two compared states relaxed and with the full k-points, the best other state lies 22 meV per Mn or Co atom higher. The list leaves out further states, from +57 up."]}}